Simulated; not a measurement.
{"formula": "Ca2MgAu4Si3", "space_group": "P-4m2", "property": "relaxed structure and formation energy", "method": {"name": "r²SCAN", "program": "our DFT code", "known_error": "On alloys and other crystals with few anions or none in our tests, it missed measured formation enthalpies by 0.05 eV per atom and volumes by 1.5% on average. Its competing phases and elements may have used any of our builds. Put on one zero, their energies agreed within 0.13 meV per atom in nine of ten, but about one magnetic run in fifty ended in another state."}, "notes": ["A learned potential took the relaxation's first steps, and DFT finished it. No distortion of lower symmetry was looked for, except any that an order of spins or orbitals brings, so the crystal may be unstable against one.", "The values with spin–orbit coupling rest on a further run, with no atom moved. All the others leave it out. In our tests on six compounds, our DFT code and VASP differed by 0.01 eV per atom on average in the coupling's effect on the formation energy.", "The hull is built from a list of measured and predicted phases of these elements, in the same method. Most of those were relaxed by a learned potential and then loosely by DFT, which in a few left the potential's cell as it was.", "In our tests the cohesive energies of 22 transition metals missed by 0.4 eV per atom on average, and a compound carries its elements' errors in proportion.", "The states at the Fermi level are averaged over about 0.1 eV.", "A label such as Au1 counts that element's sites, in the structure's order.", "The formation energy is relative to fcc Ca, hcp Mg, fcc Au and diamond Si.", "Our list of phases has no other structure of this formula, so none was compared."], "structure": {"cell": {"a": 4.284, "c": 10.64}, "sites": [["Ca", "2g", 0, 0.5, 0.262], ["Mg", "1a", 0, 0, 0], ["Au", "1c", 0.5, 0.5, 0.5], ["Au", "1d", 0, 0, 0.5], ["Au", "2g", 0, 0.5, 0.8577], ["Si", "1b", 0.5, 0.5, 0], ["Si", "2g", 0, 0.5, 0.6314]], "relaxed_in": "r²SCAN", "before_relaxation": {"source": "a calculated one from the Alexandria database", "space_group": "P-4m2", "cell": {"a": 4.297, "c": 10.84}, "sites": [["Ca", "2g", 0, 0.5, 0.2625], ["Mg", "1a", 0, 0, 0], ["Au", "1c", 0.5, 0.5, 0.5], ["Au", "1d", 0, 0, 0.5], ["Au", "2g", 0, 0.5, 0.8567], ["Si", "1b", 0.5, 0.5, 0], ["Si", "2g", 0, 0.5, 0.6325]]}}, "values": {"formation_energy_eV_per_atom": -0.561, "energy_above_hull_meV_per_atom": 40, "cohesive_energy_eV_per_atom": 3.92, "band_gap_eV": 0.0, "states_at_fermi_level_per_eV_per_atom": 0.39, "unenhanced_sommerfeld_coefficient_mJ_per_K2_per_mol_of_atoms": 0.92, "density_g_per_cm3": 8.3, "volume_Å3_per_atom": 19.53, "magnetic_order": "none", "formation_energy_with_spin_orbit_eV_per_atom": -0.589, "band_gap_with_spin_orbit_eV": 0.0, "states_at_fermi_level_with_spin_orbit_per_eV_per_atom": 0.39, "dimensions_of_bonding": 3, "is_polar": false, "nearest_neighbours_Å": {"Au–Si": 2.41, "Mg–Au": 2.62, "Ca–Si": 3.23}, "neighbours": {"Ca": "6 Si (4 at 3.23 and 2 at 3.52 Å), 8 Au (4 at 3.29 and 4 at 3.32 Å) and 2 Mg at 3.52 Å [1 more Si at 3.93 Å]", "Mg": "4 Au at 2.62 Å, 4 Si at 3.03 Å and 4 Ca at 3.52 Å [distorted cuboctahedron]", "Au1 and Au2": "4 Si at 2.56 Å, 4 Au at 3.03 Å and 4 Ca at 3.32 Å", "Au3": "3 Si (1 at 2.41 and 2 at 2.62 Å), 2 Mg at 2.62 Å and 4 Ca at 3.29 Å", "Si1": "4 Au at 2.62 Å, 4 Mg at 3.03 Å and 4 Ca at 3.52 Å [distorted cuboctahedron]", "Si2": "5 Au (1 at 2.41 and 4 at 2.56 Å) and 4 Ca at 3.23 Å"}, "lowest_mixture_of_other_formulas": [{"formula": "CaAu2Si2", "space_group": "I4/mmm", "share_of_atoms": 0.5, "formation_energy_eV_per_atom": -0.51, "structure_is_from": "the Materials Project"}, {"formula": "CaAuSi", "space_group": "Imm2", "share_of_atoms": 0.3, "formation_energy_eV_per_atom": -0.744, "structure_is_from": "OQMD"}, {"formula": "MgAu", "space_group": "Pm-3m", "share_of_atoms": 0.2, "formation_energy_eV_per_atom": -0.61, "structure_is_from": "the Materials Project"}], "energy_above_that_mixture_meV_per_atom": 40}, "notes_on_the_results": {"notes": ["No lower state came from starting with parallel spins."]}, "run_times": {"relaxation_and_ground_state": ["The learned potential PET-MAD, first guess at the structure, which DFT may not use (10 atoms): 13 s on 4 vCPUs (Intel Xeon).", "Our DFT code, r²SCAN single point, 5 runs (10 atoms): from 13 s (192 k-points, light settings) to 25 s (192 k-points, spin-polarised, light settings) on 4 vCPUs (AMD EPYC), summing to 92 s.", "Our DFT code, r²SCAN relaxation (10 atoms, 196 k-points, 4 steps): 20 s on 4 vCPUs (AMD EPYC).", "Our DFT code, r²SCAN single point with band energies (10 atoms, 256 k-points, bands at 115 k-points): 29 s on 16 vCPUs (AMD EPYC).", "Our DFT code, r²SCAN single point with density of states (10 atoms, 147 k-points, 1,176-point k-mesh for the density of states): 9 s on 16 vCPUs (AMD EPYC).", "Our DFT code, r²SCAN+SOC single point with density of states (10 atoms, 147 k-points, 1,176-point k-mesh for the density of states): 27 s on 16 vCPUs (AMD EPYC).", "Together these used 26 vCPU-minutes."]}}